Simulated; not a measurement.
{"material": "amorphous SiO₂/largely crystalline HfO₂ with an oxide layer of 75% Ra and 25% Dy", "family": "dipole layers between amorphous silica and largely crystalline hafnia", "design": {"dopant": "Ra", "codopant": "Dy", "share": 25}, "added_cations_1e14_per_cm2": {"Dy": 1.81, "Ra": 5.44}, "method": "Learned potentials made this structure. NEP89 quenched the two films, and PET-MAD relaxed them, and then, with every mass set to 25 u, melted the middle of the stack at 5000 K, held it at 3200 K for 4.5 ps, cooled it to 1400 K in 9 ps and then to 100 K, and relaxed it. r²SCAN in our DFT code at 500 eV (PAW, Γ point, dipole correction) then relaxed it for up to 12 steps, towards 0.12 eV/Å. Atoms tagged 0 stayed where the potentials put them, and those tagged 2 moved as one body. The undoped stacks' and crystalline oxides' values were calculated beforehand in our DFT code, with the same PAW files. A threshold shift is the vacuum step of a blank, which is the same stack with a layer of HfO₂, less this stack's. The learned potential is poor for open 4f shells, so it melted Y in place of Dy, and only the DFT relaxation tells the two apart. There Dy is trivalent, with its 4f electrons held in the core, so their levels are left out of the gap.", "check_against_measurements": "This method missed its check: for six elements, differences between mean shifts were 0.32 V off, where 0.25 was allowed and predicting no change gives 0.44. That supports a large change's direction, and not its size. The other quantities are unchecked. Measured with Dy alone, in other stacks: about −0.25 V from a 1 nm cap, of which an unknown share reached the interface (Van Elshocht et al., Journal of Vacuum Science and Technology B 27, 209, 2009). No measured shift was compared for Ra.", "limits": "There is no silicon channel, gate metal or fixed charge, and the layer was put at the interface by hand. The potentials have no explicit long-range electrostatics. PET-MAD's energies favour large dipoles more than r²SCAN's do, so it probably exaggerates differences between layers. The slab's free faces can set its gap. The melt's height is fixed by an assumed volume for each oxide, which the added thickness mostly repeats.", "note": "This is one small glass. Its step scatters from glass to glass by 0.6 to 1.2 V, depending on the layer, so only the mean of many is a prediction. A state's shares are as our DFT code divides it among the atoms, and another division would give other shares.", "caution": "Some of these results are doubtful; see the notes after them.", "zero_of_the_shifts": "The blank only adds HfO₂ to HfO₂, which should shift nothing, yet its vacuum step lies 0.26 ± 0.05 V from that of the stack with no layer, for an unknown cause. So the zero of these shifts is unsure by about that much, and those from the blank were mostly more negative than the measured ones.", "threshold_shift_of_all_cells_V": {"mean": -1.025, "standard_error": 0.08, "cells": 124, "mean_from_the_stack_with_no_layer": -0.768}, "r2SCAN": {"vacuum_step_hafnia_less_silica_eV": -2.135, "slab_gap_eV": 3.712, "highest_filled_state_shares": {"O": 0.89, "Si": 0.01, "Hf": 0.0, "Dy": 0.02, "Ra": 0.07}, "lowest_empty_state_shares": {"O": 0.4, "Si": 0.0, "Hf": 0.6, "Dy": 0.0, "Ra": 0.0}, "threshold_shift_V": 0.211, "largest_force_left_eV_per_angstrom": 0.092, "dopants": {"Dy": {"effective_coordination_number": 5.58, "oxygen_bond_angstrom": 2.257, "share_of_its_oxygens_on_Si": 0.83, "share_of_its_oxygens_on_Hf": 0.08}, "Ra": {"effective_coordination_number": 5.25, "oxygen_bond_angstrom": 2.773, "share_of_its_oxygens_on_Si": 0.44, "share_of_its_oxygens_on_Hf": 0.52}}, "Si_O_Si_bridges": 43, "oxygens_on_one_Si": 10, "O_O_bonds": 0}, "structure_from_the_learned_potentials": {"cell_angstrom": [10.5, 10.5, 30.0], "elements": "O O O O O Si O Si O O O O Si O Si O Si O Si O O O O Si O Si Si Si O Si O O O Si O Si Si O Si Si O O Si O O Si O Si O O O O O O O Si Si O O O O Si O O O O O O Si O O Si O O O O Hf O Hf Hf Hf Hf O O O O O O O Hf O O O O O O Hf O Hf Hf O O O O O O Hf O O O O Hf O Hf O O O Hf O Hf O O O O Hf O O O O O Hf Hf Hf O O Hf Hf O O Hf O Hf Hf Hf O O Dy Ra Ra Ra Ra O O O Dy O O Ra Ra O O", "tags": "11101000101010011001111111101001000111111101001000110011101000000100001011211122222121222121112122121111212211212121222222112212221211111211211211111111111111111", "positions_angstrom": [[4.581, 1.509, 10.676], [2.599, 7.81, 10.052], [6.124, 4.831, 11.568], [7.817, 4.798, 8.095], [3.131, 0.952, 12.932], [1.522, 1.25, 6.344], [5.402, 3.393, 7.838], [4.64, 0.647, 6.475], [6.602, 9.267, 12.575], [2.52, 8.545, 5.524], [4.072, 4.63, 9.927], [1.077, 5.396, 6.825], [4.474, 0.332, 9.557], [9.558, 6.74, 8.056], [8.636, 4.002, 6.939], [9.765, 0.783, 9.441], [3.893, 7.099, 13.586], [3.071, 0.876, 6.23], [10.462, 2.067, 8.698], [4.1, 8.593, 12.675], [1.062, 7.568, 12.166], [7.734, 6.625, 10.107], [5.597, 1.637, 13.308], [0.292, 4.494, 10.543], [3.968, 3.404, 12.281], [1.112, 7.395, 10.587], [5.38, 8.74, 11.624], [1.106, 8.886, 6.242], [7.724, 6.524, 12.906], [4.436, 5.568, 5.843], [0.708, 10.421, 5.781], [0.649, 3.025, 9.876], [4.964, 9.688, 5.842], [10.241, 6.297, 6.637], [1.336, 2.779, 5.739], [8.182, 9.793, 12.516], [4.486, 4.75, 11.517], [0.525, 10.485, 11.677], [6.964, 1.186, 14.131], [10.079, 10.014, 10.459], [3.769, 5.898, 12.464], [9.296, 4.757, 10.048], [2.011, 4.146, 6.371], [0.084, 8.53, 9.982], [1.316, 8.785, 7.868], [4.153, 4.334, 8.323], [8.114, 0.856, 12.972], [5.995, 3.208, 6.314], [0.04, 7.7, 5.859], [4.352, 5.691, 7.464], [1.036, 5.864, 10.042], [8.576, 9.666, 10.988], [7.597, 3.036, 6.208], [9.241, 5.176, 5.969], [2.963, 10.27, 9.373], [4.319, 1.819, 12.272], [6.959, 6.253, 11.51], [9.753, 3.099, 7.68], [5.687, 7.24, 11.265], [5.626, 4.54, 5.449], [3.855, 8.33, 7.763], [4.02, 8.399, 6.133], [4.667, 7.1, 5.397], [5.421, 1.825, 5.71], [1.115, 1.322, 7.889], [5.275, 9.62, 10.303], [2.792, 3.655, 7.724], [5.012, 0.698, 8.06], [2.661, 8.774, 8.785], [3.067, 4.83, 5.329], [6.612, 10.343, 15.012], [8.626, 5.834, 9.025], [5.447, 2.259, 17.311], [5.169, 6.989, 14.574], [2.253, 2.058, 24.67], [1.346, 10.234, 14.952], [3.927, 9.506, 20.446], [7.523, 8.373, 19.144], [7.503, 8.455, 24.243], [2.251, 5.869, 23.147], [0.503, 8.456, 24.245], [0.503, 3.205, 24.245], [7.503, 6.982, 22.855], [9.44, 5.36, 17.134], [0.502, 9.707, 22.66], [9.237, 0.045, 20.929], [0.503, 1.734, 22.855], [5.754, 7.31, 24.669], [0.503, 4.457, 22.662], [5.787, 7.165, 19.421], [9.251, 9.749, 24.616], [4.478, 8.431, 18.671], [2.27, 5.362, 21.006], [10.35, 8.053, 19.018], [9.252, 2.058, 24.668], [0.718, 2.604, 20.079], [4.003, 8.455, 24.246], [7.502, 1.733, 22.854], [5.468, 1.766, 19.162], [5.752, 5.869, 23.147], [7.438, 0.868, 19.172], [8.331, 7.833, 16.41], [5.773, 5.788, 21.054], [7.335, 5.805, 18.86], [2.252, 7.309, 24.671], [0.63, 3.999, 15.243], [5.752, 0.62, 23.144], [9.252, 7.308, 24.67], [5.617, 0.475, 20.944], [2.299, 8.313, 20.318], [4.0, 4.455, 22.664], [0.633, 9.362, 20.458], [7.502, 9.706, 22.659], [8.871, 7.024, 18.115], [4.001, 9.705, 22.662], [6.037, 3.438, 20.103], [2.25, 9.75, 24.619], [2.252, 0.62, 23.145], [0.503, 6.983, 22.856], [9.253, 0.62, 23.144], [5.752, 2.059, 24.67], [5.752, 4.501, 24.621], [3.862, 0.398, 18.854], [9.336, 5.757, 20.951], [7.502, 3.205, 24.245], [4.003, 1.733, 22.856], [1.067, 4.931, 18.619], [4.002, 6.982, 22.859], [7.5, 4.456, 22.662], [2.25, 4.5, 24.622], [7.558, 4.68, 20.578], [9.253, 5.87, 23.146], [7.279, 9.798, 20.549], [4.371, 5.717, 18.872], [8.908, 3.276, 20.368], [2.155, 1.553, 19.13], [4.101, 4.583, 20.475], [9.252, 4.498, 24.618], [2.217, 0.306, 20.955], [9.381, 1.614, 19.441], [5.753, 9.751, 24.618], [0.469, 4.559, 20.491], [0.324, 3.748, 17.106], [4.003, 3.205, 24.246], [0.408, 4.411, 12.131], [3.614, 2.815, 19.76], [1.936, 9.444, 13.068], [2.443, 7.153, 17.638], [10.365, 6.233, 13.961], [0.46, 2.19, 13.223], [6.929, 4.167, 16.398], [0.475, 0.226, 18.935], [1.796, 2.237, 17.318], [2.569, 7.477, 14.42], [7.046, 8.098, 14.598], [8.927, 8.988, 13.691], [7.669, 2.316, 14.989], [3.869, 0.667, 15.818], [9.7, 10.291, 16.254], [5.674, 8.456, 20.944], [9.425, 2.358, 17.593]]}, "structure_after_r2SCAN": {"cell_angstrom": [10.5, 10.5, 30.0], "elements": "O O O O O Si O Si O O O O Si O Si O Si O Si O O O O Si O Si Si Si O Si O O O Si O Si Si O Si Si O O Si O O Si O Si O O O O O O O Si Si O O O O Si O O O O O O Si O O Si O O O O Hf O Hf Hf Hf Hf O O O O O O O Hf O O O O O O Hf O Hf Hf O O O O O O Hf O O O O Hf O Hf O O O Hf O Hf O O O O Hf O O O O O Hf Hf Hf O O Hf Hf O O Hf O Hf Hf Hf O O Dy Ra Ra Ra Ra O O O Dy O O Ra Ra O O", "tags": "11101000101010011001111111101001000111111101001000110011101000000100001011211122222121222121112122121111212211212121222222112212221211111211211211111111111111111", "positions_angstrom": [[4.526, 1.544, 10.594], [2.58, 7.848, 10.074], [6.028, 4.793, 11.536], [7.817, 4.798, 8.095], [2.997, 0.917, 12.773], [1.522, 1.25, 6.344], [5.402, 3.393, 7.838], [4.64, 0.647, 6.475], [6.476, 9.21, 12.416], [2.52, 8.545, 5.524], [4.004, 4.638, 9.903], [1.077, 5.396, 6.825], [4.408, 0.348, 9.518], [9.558, 6.74, 8.056], [8.636, 4.002, 6.939], [9.724, 0.773, 9.377], [3.775, 7.052, 13.562], [3.071, 0.876, 6.23], [10.462, 2.067, 8.698], [4.016, 8.519, 12.639], [0.971, 7.55, 12.113], [7.676, 6.6, 10.073], [5.441, 1.641, 13.218], [0.316, 4.507, 10.522], [3.84, 3.392, 12.228], [1.078, 7.381, 10.545], [5.232, 8.663, 11.521], [1.106, 8.886, 6.242], [7.521, 6.546, 12.837], [4.436, 5.568, 5.843], [0.708, 10.421, 5.781], [0.633, 3.017, 9.875], [4.964, 9.688, 5.842], [10.241, 6.297, 6.637], [1.336, 2.779, 5.739], [8.045, 9.759, 12.336], [4.387, 4.732, 11.492], [0.389, 10.436, 11.619], [6.848, 1.203, 13.952], [10.001, 9.969, 10.366], [3.672, 5.872, 12.428], [9.313, 4.783, 10.04], [2.011, 4.146, 6.371], [0.037, 8.49, 9.911], [1.316, 8.785, 7.868], [4.153, 4.334, 8.323], [7.936, 0.832, 12.746], [5.995, 3.208, 6.314], [0.04, 7.7, 5.859], [4.352, 5.691, 7.464], [1.065, 5.858, 9.97], [8.474, 9.606, 10.819], [7.597, 3.036, 6.208], [9.241, 5.176, 5.969], [2.899, 10.3, 9.315], [4.183, 1.813, 12.174], [6.822, 6.234, 11.426], [9.753, 3.099, 7.68], [5.536, 7.18, 11.08], [5.626, 4.54, 5.449], [3.855, 8.33, 7.763], [4.02, 8.399, 6.133], [4.667, 7.1, 5.397], [5.421, 1.825, 5.71], [1.115, 1.322, 7.889], [5.142, 9.595, 10.24], [2.792, 3.655, 7.724], [5.012, 0.698, 8.06], [2.661, 8.774, 8.785], [3.067, 4.83, 5.329], [6.536, 10.37, 14.855], [8.626, 5.834, 9.025], [5.203, 2.433, 17.068], [5.064, 6.859, 14.527], [1.914, 2.051, 24.349], [1.177, 10.263, 14.8], [3.623, 9.538, 20.086], [7.242, 8.338, 18.9], [7.164, 8.448, 23.922], [1.912, 5.862, 22.827], [0.164, 8.449, 23.925], [0.164, 3.198, 23.924], [7.164, 6.975, 22.534], [9.118, 5.349, 16.828], [0.163, 9.7, 22.34], [8.914, 0.052, 20.634], [0.164, 1.727, 22.535], [5.415, 7.303, 24.348], [0.164, 4.45, 22.342], [5.462, 7.193, 19.093], [8.912, 9.742, 24.296], [4.203, 8.485, 18.327], [1.929, 5.376, 20.722], [10.071, 8.05, 18.733], [8.913, 2.051, 24.348], [0.389, 2.621, 19.824], [3.664, 8.448, 23.926], [7.163, 1.726, 22.534], [5.162, 1.838, 18.863], [5.413, 5.862, 22.826], [7.12, 0.878, 18.881], [8.127, 7.862, 16.203], [5.44, 5.838, 20.745], [6.981, 5.789, 18.51], [1.913, 7.302, 24.351], [0.44, 4.006, 15.044], [5.413, 0.613, 22.824], [8.914, 7.301, 24.35], [5.295, 0.486, 20.648], [2.007, 8.363, 19.958], [3.662, 4.448, 22.343], [0.318, 9.367, 20.123], [7.163, 9.699, 22.338], [8.6, 6.986, 17.861], [3.662, 9.698, 22.341], [5.676, 3.451, 19.925], [1.911, 9.743, 24.299], [1.913, 0.613, 22.825], [0.164, 6.976, 22.535], [8.914, 0.613, 22.823], [5.414, 2.052, 24.349], [5.413, 4.494, 24.301], [3.574, 0.469, 18.535], [8.982, 5.792, 20.65], [7.164, 3.198, 23.925], [3.664, 1.726, 22.536], [0.729, 4.987, 18.348], [3.663, 6.975, 22.538], [7.161, 4.449, 22.341], [1.911, 4.493, 24.301], [7.203, 4.703, 20.232], [8.914, 5.862, 22.826], [6.96, 9.811, 20.223], [4.039, 5.755, 18.564], [8.582, 3.35, 19.946], [1.846, 1.588, 18.864], [3.764, 4.628, 20.15], [8.913, 4.491, 24.298], [1.907, 0.319, 20.663], [9.069, 1.626, 19.122], [5.414, 9.744, 24.298], [0.124, 4.577, 20.175], [0.017, 3.759, 16.85], [3.664, 3.198, 23.926], [0.409, 4.446, 12.095], [3.289, 2.862, 19.464], [1.818, 9.426, 12.986], [2.119, 7.163, 17.33], [10.14, 6.242, 13.858], [0.168, 2.168, 13.097], [6.549, 4.347, 15.889], [0.167, 0.249, 18.639], [1.544, 2.311, 17.09], [2.462, 7.443, 14.397], [6.858, 8.141, 14.448], [8.78, 8.976, 13.526], [7.587, 2.366, 14.74], [3.57, 0.84, 15.584], [9.374, 10.388, 15.941], [5.335, 8.474, 20.629], [9.164, 2.316, 17.299]]}, "notes_on_the_results": {"known_limit": "Where our DFT code holds a lanthanide's 4f shell in the core, it uses pslibrary's PAW files with an added f projector. That projector was set by agreement with VASP, so a repeat in VASP isn't wholly independent. "}, "run_times": ["melt and quench of 2 cells with the learned potential PET-MAD, 64 runs (161 atoms): 2,037 to 5,938 s each on 4 vCPUs (AMD EPYC, Intel Xeon).", "r²SCAN relaxation in our DFT code, 127 runs (161 atoms): 320 to 2,757 s each on 16 vCPUs (AMD EPYC, Intel Xeon).", "HSE06 single point in our DFT code, 4 runs (161 atoms): 553 to 1,303 s each on 16 vCPUs (AMD EPYC, Intel Xeon)."]}